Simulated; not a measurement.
{"formula": "Sr3Ir2O7", "space_group": "I4/mmm", "property": "orbital make-up of the electronic states", "method": {"name": "r²SCAN, with Löwdin's projections of the states", "program": "our DFT code", "known_error": "In our tests on 61 crystals, our DFT code and VASP agreed within 0.05 eV on a centre and 1 point on a share nine times in ten, but another choice of orbitals often changes a share by 10 to 60% of itself, and typically moves a centre by 0.1 eV, or by 0.3 for an early metal's d and 0.7 for a metal's p."}, "notes": ["Our DFT code projects the states on free atoms' orbitals, made orthogonal by Löwdin's method, and our own script averages over energy, so counts and shares are approximate.", "A shell's centre is the mean energy of the middle 80% of its filled states, over all its element's atoms, and its marks are the means around their 10% and 90% points. Its count includes its share of the bonds, so a formally empty shell has one too.", "What a shell has below the lowest energy that is counted, as in the 2s bands of N, O and F, is left out, so its count can be short.", "Energies are from the Fermi level, and states are counted down to −12 eV. A shell may have gaps between its marks, so its centre is a mean and needn't be a level. Weight in a distant band can pull a mark far out, and the centre too.", "Densities of states are of both spins, and are converged to about 5%, except beside narrow peaks and in dips. Those at the Fermi level are averaged over about 0.1 eV, so beside a steep edge they take in its tail.", "The rest of the states lies in shells that aren't named, such as most elements' outer s, or in no orbital, as between the atoms. Most metals' empty p shells aren't projected on, so their neighbours' counts and shares take in part of that weight.", "The empty d shell of Sr is projected on for the shares, and not for the counts.", "The d shell of Sr is wide enough to take in part of the neighbours' states, so its weight at the Fermi level can be too high.", "These states are calculated without spin–orbit coupling, which would split Ir 5d.", "The remaining notes are on the crystal's structure and ground state.", "Without a U, r²SCAN can turn an insulating oxide or halide with moments into a metal.", "r²SCAN can give a metal moments that are too large, or that the real one lacks, and can choose the wrong order."], "caution": "The crystal's structure or ground state is in some doubt; see the notes after the results.", "values": {"filled_shells": {"Ir 5d": {"electrons_per_atom": 6.7, "centre_eV": -4.17, "lower_mark_eV": -7.7, "upper_mark_eV": -0.4}, "O 2p": {"electrons_per_atom": 5.1, "centre_eV": -4.29, "lower_mark_eV": -7.4, "upper_mark_eV": -1.5}}, "states_at_the_fermi_level_per_eV_per_atom": 0.35, "mean_states_per_eV_per_atom_in_ranges_from_the_fermi_level": {"−1.5 to 0 eV": 0.44, "−0.3 to 0 eV": 0.4, "0 to 0.3 eV": 0.36, "0 to 1.5 eV": 0.18}, "shares_at_the_fermi_level_percent": {"Ir 5d": 57, "O 2p": 37, "Sr 4d": 4, "the rest": 2}, "states_at_the_fermi_level_per_eV_per_atom_of_its_element": {"Sr 4d": 0.054, "Ir 5d": 1.21, "O 2p": 0.22}}, "structure": {"cell": {"a": 3.925, "c": 20.625}, "sites": [["Sr", "2a", 0, 0, 0], ["Sr", "4e", 0, 0, 0.1849], ["Ir", "4e", 0, 0, 0.4005], ["O", "2b", 0, 0, 0.5], ["O", "4e", 0, 0, 0.3026], ["O", "8g", 0, 0.5, 0.0967]], "relaxed_in": "r²SCAN", "starting_structure": "a calculated one from the Materials Project"}, "ground_state": {"method": "r²SCAN", "program": "our DFT code", "energy_above_hull_meV_per_atom": 66, "magnetic_order": "antiferromagnetic", "kind_of_order_is_decided_in_this_method": false}, "notes_on_the_results": {"notes": ["Within 1.5 eV of the Fermi level the density of states, per eV and atom and averaged over about 0.1 eV, is highest (0.90) at −0.60 eV. It stays above half of that from −0.78 to −0.23 eV. Within 1.5 eV of the Fermi level it is lowest (0.088) at +0.75 eV.", "The remaining notes are on the crystal's structure and ground state.", "The crystal's relaxation began in space group C2/m with 12 atoms in the primitive cell, and ended within 0.03 Å of the higher symmetry of space group I4/mmm.", "Another structure of this formula, one from the Materials Project in space group Ccce, lies 36 meV per atom below the crystal.", "The magnetic order is undecided, since the lowest states are too close to rank with confidence.", "Spin–orbit coupling takes the ground state's density of states at the Fermi level from 0.35 to 0.44 per eV per atom.", "The moments vanish in a run with spin–orbit coupling, so the magnetic order that is given may exist only without it."]}, "run_times": {"this_property": ["Our DFT code, r²SCAN single point with density of states, 2 runs (12 atoms, 9×9×9 k-mesh, 17×17×17 k-mesh for the density of states, spin-polarised): 98 s to 1.9 min each on 16 vCPUs (AMD EPYC).", "Of these, the runs added for the analysis of the shells (methods run: r²SCAN) used 30 vCPU-minutes.", "Of these, the runs added for the analysis of the Fermi level (methods run: r²SCAN) used 26 vCPU-minutes.", "A calculation may also rest on runs that weren't added for it."]}}